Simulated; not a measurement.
{"formula": "SrZn2Si2", "space_group": "I4/mmm", "property": "Bader charges", "method": {"name": "r²SCAN, with Bader's analysis of the density", "program": "our DFT code", "known_error": "In our tests on over 100 crystals, our DFT code's and VASP's mean charges of an element differed by 0.01 e in the median, and by about 0.3 e at most, in perchlorates, where our DFT code's match a calculation with all the electrons."}, "notes": ["A Bader charge is not an oxidation state: in a salt it's usually smaller, and in an alloy it also counts how the atoms share the space.", "Our own script averages the atoms' charges, and gives any maximum of the density on a bond between two like atoms of a non-metal or metalloid to those atoms.", "Electrons between the atoms, as in an electride, count as an atom's unless the density has a maximum there."], "caution": "The crystal's structure or ground state is in some doubt; see the notes after the results.", "values": {"mean_charges_e": {"Sr": 1.37, "Zn": 0.06, "Si": -0.74}, "mean_basin_volumes_Å3": {"Sr": 18.0, "Zn": 16.2, "Si": 22.3}}, "structure": {"cell": {"a": 4.327, "c": 10.152}, "sites": [["Sr", "2a", 0, 0, 0], ["Zn", "4d", 0, 0.5, 0.25], ["Si", "4e", 0, 0, 0.3821]], "relaxed_in": "r²SCAN", "starting_structure": "a calculated one from the Alexandria database"}, "ground_state": {"method": "r²SCAN", "program": "our DFT code", "energy_above_hull_meV_per_atom": 0, "magnetic_order": "none"}, "notes_on_the_results": {"notes": ["The remaining notes are on the crystal's structure and ground state.", "Learned potentials relaxed some other structures of this formula and put them higher, and DFT didn't calculate them, so one may still be lower."]}, "run_times": {"this_property": ["Our DFT code, r²SCAN single point with Bader charges (5 atoms, 972 k-points): 9 s on 4 vCPUs (AMD EPYC)."]}}